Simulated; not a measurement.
{"formula": "LaNiO2", "space_group": "P4/mmm", "property": "vacancy", "of": {"defect": "O vacancy", "charge": 0}, "method": {"name": "r²SCAN+U (U = 2.4 eV on Ni) supercell, relaxed in a fixed cell", "program": "dft", "known_error": ""}, "notes": ["It is in an antiferromagnetic supercell of 64 atoms that repeats every 10.4 Å.", "The crystal is a metal, so the vacancy's electrons weren't started on chosen atoms, where a U might hold them.", "With a U, the energy of elemental O has a shift that is fitted to measured formation enthalpies.", "In the compound the chemical potential of O is at most its element's, and wherever it is lower, the vacancy costs less by as much.", "The remaining notes are on the crystal's structure and ground state.", "r²SCAN+U can choose the wrong magnetic order, or give one to a crystal that really has none."], "caution": "Some of these results are doubtful; see the notes after them.", "values": {"formation_energy_with_its_atom_put_in_its_element_eV": 5.4, "the_same_with_no_atom_moved_eV": 5.61, "element_as": "O₂'s fitted energy", "change_of_net_moment_muB": 0.0}, "structure": {"cell": {"a": 3.984, "c": 3.339}, "sites": [["La", "1a", 0, 0, 0], ["Ni", "1d", 0.5, 0.5, 0.5], ["O", "2e", 0, 0.5, 0.5]], "relaxed_in": "r²SCAN+U (U = 2.4 eV on Ni)", "starting_structure": "a calculated one from the Materials Project"}, "ground_state": {"method": "r²SCAN+U", "program": "dft", "energy_above_hull_meV_per_atom": 230, "magnetic_order": "antiferromagnetic"}, "notes_on_the_results": {"notes": ["Relaxing moves the nearest atoms: 2 Ni by 0.16 Å inwards.", "A learned potential (PET-OMat) gave DFT its first guess. It finds the crystal itself ready to distort, which may be its own error, so it didn't look for other minima, and one may be lower.", "The remaining notes are on the crystal's structure and ground state.", "The lowest calculated mixture of competing phases rests on the fitted energy of Ni, with which that metal's compounds are usually off by 0.1 eV for each of its atoms, and seldom by over 0.3. Alloys and other metal-rich compounds of Ni are left out in r²SCAN+U, and one of them might lower the mixture.", "The crystal comes out as a metal with its U, which suits insulators: a U favours moments, and an order of charges or orbitals that would open a gap can be missed."]}, "run_times": {"this_property": ["The learned potential PET-OMat, relaxations of a supercell with a vacancy (63 atoms, 1 defect position): 51 s on 16 vCPUs (AMD EPYC).", "r²SCAN+U relaxation in a fixed cell, 2 runs (16 k-points, spin-polarised): 76 s (64 atoms, 4 steps) and 1.8 min (63 atoms, 5 steps) on 16 vCPUs (AMD EPYC).", "r²SCAN+U single point, 3 runs (spin-polarised): from 16 s (8 atoms, 1,536 k-points) to 7.3 min (63 atoms, 192 k-points) on 16 vCPUs (AMD EPYC), summing to 8.4 min.", "r²SCAN+U single point (8 atoms, 128 k-points, spin-polarised): 10 s on 4 vCPUs (AMD EPYC).", "Together these used 3.3 vCPU-hours.", "Its runs, timed or not, include those on the perfect crystal, but not any shared ones behind its element's energy."]}}